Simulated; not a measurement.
{"formula": "NiPd2Ag", "space_group": "P4/mmm", "property": "optical response and colour of a metal", "method": {"name": "r²SCAN", "program": "dft", "known_error": "In our tests on 21 metals, its reflectance near 633 nm missed the measured one by 4 percentage points in the median, but by 19 to 28 in copper, TiN and AuAl₂, and in an earlier test by 38 in VN."}, "notes": ["The spectrum is that of independent particles, without local fields or spin–orbit coupling. The free electrons' damping isn't calculated, but taken as 0.1 eV. The transitions between bands are smeared by 0.1 eV, and their lifetimes, which would smooth peaks and dips, are left out.", "A reflectance is a flat surface's at normal incidence, and the colour is that of its mirror reflection in daylight. They and ε are means over polarisations. The film is free-standing and has that mean ε, and the sunlight is AM1.5G. The sphere is far smaller than the wavelength, and a value for a range is a mean over photon energy.", "r²SCAN puts the filled d bands of Ag too high, so any transitions from them begin too low, in a true metal by some tenths of an eV. These are the figures of the magnetic order that is given, and can change much with that order. The plasma energy and colour can be far off if the moments are false.", "The lowest plasmon is taken as the first energy at which ε₁ rises through zero with an ε₂ under 2, or under 5 if that zero is sharp.", "The remaining notes are on the crystal's structure and ground state.", "r²SCAN can give a metal moments that are too large, or that the real one lacks, and can choose the wrong order."], "caution": "The crystal's structure or ground state is in some doubt; see the notes after the results.", "structure": {"cell": {"a": 2.803, "c": 7.379}, "sites": [["Ni", "1a", 0, 0, 0], ["Pd", "2h", 0.5, 0.5, 0.2208], ["Ag", "1b", 0, 0, 0.5]], "relaxed_in": "r²SCAN", "starting_structure": "a calculated one from the Alexandria database"}, "values": {"unscreened_plasma_energy_of_free_electrons_eV": 4.99, "least_unscreened_plasma_energy_over_polarisations_eV": 4.05, "polarisation_of_plasmon_and_onset": "across c", "lowest_plasmon_eV": null, "interband_onset_eV": null, "reflectance_percent": {"450 nm": 59, "550 nm": 65, "633 nm": 68, "650 nm": 68}, "permittivity_at_633_nm": {"ε1": -12, "ε2": 19}, "interband_ε2": {"0.5 eV": 112, "0.75 eV": 62, "1 eV": 36, "1.25 eV": 30, "1.5 eV": 25, "2 eV": 18, "3 eV": 9.7, "5 eV": 4.6}, "plasmonic_quality_−ε1/ε2_at_633_nm": 0.64, "colour_CIELAB": {"L*": 85, "a*": -1, "b*": 5, "C*": 5}, "sunlight_absorbed_by_an_opaque_piece_percent": 30, "daylight_through_a_10_nm_film_percent": 25, "width_of_hyperbolic_range_eV": 0.0, "absorption_of_a_small_sphere_in_water_um2_per_um3": {"400 to 700 nm": 19, "700 to 1350 nm": 4.0}, "mean_interband_ε2_from_800_to_2500_nm": 47}, "ground_state": {"method": "r²SCAN", "program": "dft", "energy_above_hull_meV_per_atom": 28, "magnetic_order": "antiferromagnetic", "kind_of_order_is_decided_in_this_method": false}, "notes_on_the_results": {"notes": ["The free electrons' plasma energy is 4.99 eV (5.4 across c and 4.0 along c). The plasmon is given for light polarised across c, where the crystal conducts best. That polarisation's ε₁ first rises through zero at 7.46 eV, but with an ε₂ of 2.4 that is too damped to count as a plasmon. With such a loss a zero counts only if its width is under a fifth of its energy, and this one's width is 6.64 eV. That polarisation has no plasmon up to 24 eV.", "For light polarised across c, the ε₂ of the transitions between bands is already over 1 at 0.3 eV, the lowest energy that is looked at, so no onset is given.", "At 633 nm, depending on the polarisation, it reflects 68% across c and 66% along c, a contrast of 2 points.", "The absorption of a small sphere of it in water has no strong, clear peak between 0.5 and 5 eV, but rises to 104 μm² per μm³ by 5 eV. The sphere's plasmon needs ε₁ near −3.5 and a small ε₂.", "From 7.36 eV to 7.45 eV, ε₁ is negative for one polarisation and positive for another. But to count as hyperbolic it has to be larger in size than ε₂ in both, and no such range is 0.05 eV wide. Within that stretch it comes nearest at 7.40 eV, where ε is −0.04 + 2.5i across c and 0.05 + 2.2i along c.", "The remaining notes are on the crystal's structure and ground state.", "The magnetic order is undecided, since the lowest states are too close to rank with confidence."]}, "run_times": {"this_property": ["r²SCAN single point with independent-particle optics (8 atoms, 1,734 k-points, 867-point k-mesh for the optics, 142 bands, k·p interpolation between the k-points, spin-polarised): 1.8 min on 16 vCPUs (AMD EPYC)."]}}